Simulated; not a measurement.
{"material": "amorphous Y₄₇Zr₂₇La₁₉Si₇ oxynitride with 23% N", "family": "amorphous high-κ oxides", "design": {"base": "Y", "second": "Si", "second_percent": 7, "third": "Zr", "third_percent": 27, "fourth": "La", "fourth_percent": 19, "nitrogen": 23}, "nominal_atomic_percent": {"La": 7.61, "N": 13.79, "O": 46.17, "Si": 2.8, "Y": 18.82, "Zr": 10.81}, "method": "One cell of this glass, which learned potentials quenched from the melt and DFT then relaxed. One cell's values scatter about the glass's. Springs kept the hot anions from pairing. So fast a quench leaves more disorder than a real glass has, and the composition may really crystallise or unmix. VASP then calculated the cells in r²SCAN+rVV10 at one k-point, without spin. A cell counts as relaxed if no force is over 0.15 eV/Å. A learned potential proposes how the ions follow a strain or a field, and directions in which it slides are pinned. That can leave one cell's modulus a fifth too high. The moduli are Voigt's averages, an upper bound. Neighbours are counted within 1.32 times the cation's usual distance to its three nearest anions, and their means are over the cations. The mean bond length averages each kind of bond's median. The formation energy is from the elements' crystals and molecules, whose runs had their own cutoff and k-meshes, with no correction. The electrons' responses are plain r²SCAN's. The spectrum is of independent electrons on a finer mesh, with the empty bands raised by HSE06's shift. Tauc's line is fitted where α is 30,000 to 200,000 per cm, and no gap is given where it ends well below the cells' lowest transitions. The index is at 633 nm, from ε∞ in a finite field, with that spectrum's dispersion.", "check_against_measurements": {"summary": "Against measurements on dense films and bulk glasses of oxides and oxynitrides, this method's mean error, and its root-mean-square error in a change, were: density 1% low and 5% (45 cases); Young's modulus 18% low and 21% (29 cases); index 1% high and 3% (34 cases); dielectric constant κ 3% low and 37% (76 cases); Tauc gap 13% low and 23% (31 cases, and 1 with no value). Over amorphous materials of all sorts, they were 1% high and 2% for 50 bond lengths, and 1% high and 13% for 53 coordination numbers. No formation energy or thermal conductivity was compared.", "properties": {"density": {"bar": "met", "least_change_taken_as_resolved": "12%"}, "Young's modulus": {"bar": "missed, with an error in a change of 21% (23% among films), against a bar of 11% and 64% for predicting no change", "least_change_taken_as_resolved": "26%"}, "refractive index": {"bar": "missed, with an error in a change of 4.1% among films, against a bar of 3.5% and 19% for predicting no change", "least_change_taken_as_resolved": "7%"}, "dielectric constant κ": {"bar": "missed, with an error in a change of 37% (45% among films), against a bar of 15% and 90% for predicting no change", "least_change_taken_as_resolved": "57%"}, "Tauc gap": {"bar": "missed, with an error in a change of 23%, against a bar of 9% and 39% for predicting no change", "least_change_taken_as_resolved": "26%"}, "mean bond length": {"bar": "missed, with an error in a change of 2.7% among films, against a bar of 2% and 22% for predicting no change", "least_change_taken_as_resolved": "4%"}, "mean coordination number": {"bar": "missed, with an error in a change of 13% (15% among films), against a bar of 10% and 69% for predicting no change", "least_change_taken_as_resolved": "17%"}}}, "atoms_in_the_cell": {"La": 8, "N": 14, "O": 47, "Si": 2, "Y": 20, "Zr": 11}, "density_g_per_cm3": 5.408, "mean_coordination": 6.073, "mean_bond_length_angstrom": 2.286, "formation_energy_ev_per_atom": -3.203, "static_dielectric_constant": 30.48, "refractive_index": 2.215, "tauc_gap_ev": 3.462, "electronic_dielectric_constant": 4.663, "hse06_gap_between_levels_at_gamma_ev": 3.62, "failures": ["It gave no elastic constants. They came out unstable, which this method's noise can cause."], "structure_from_the_learned_potential": {"cubic_cell_side_angstrom": 11.481, "positions_angstrom": {"La": [[9.488, 0.825, 4.246], [0.689, 6.669, 0.946], [1.55, 0.174, 4.16], [0.136, 5.805, 5.971], [3.912, 9.175, 1.117], [9.677, 9.362, 1.021], [8.227, 4.549, 5.531], [9.604, 7.48, 8.762]], "N": [[7.228, 5.858, 3.431], [10.687, 10.565, 5.305], [5.994, 3.215, 9.373], [4.826, 7.31, 4.589], [5.787, 0.86, 11.348], [2.831, 9.753, 4.999], [8.483, 7.081, 0.757], [3.136, 4.178, 10.122], [0.674, 10.878, 10.782], [2.78, 1.372, 8.666], [11.182, 9.948, 8.381], [8.554, 1.42, 0.693], [5.472, 3.324, 0.973], [7.083, 7.564, 9.148]], "O": [[5.439, 0.549, 8.599], [7.143, 8.451, 4.406], [8.65, 2.687, 9.442], [5.126, 0.271, 5.681], [6.266, 1.59, 3.26], [2.225, 7.951, 2.033], [7.47, 9.793, 0.126], [0.858, 2.626, 4.864], [10.838, 5.058, 2.0], [2.483, 4.931, 1.368], [9.39, 5.152, 7.542], [2.828, 1.809, 0.065], [0.879, 4.367, 7.81], [8.825, 8.66, 6.774], [2.464, 9.686, 8.511], [8.159, 11.395, 9.05], [8.719, 10.385, 2.976], [11.301, 2.421, 11.15], [8.417, 4.29, 1.032], [10.365, 7.873, 2.555], [3.628, 3.151, 6.143], [9.675, 6.292, 4.677], [11.168, 1.679, 8.467], [5.119, 9.234, 7.239], [5.768, 7.817, 2.038], [11.151, 0.519, 2.281], [5.149, 10.662, 2.461], [6.71, 5.527, 11.047], [0.479, 7.842, 5.123], [1.599, 0.208, 6.677], [8.645, 1.091, 6.347], [2.531, 11.193, 1.838], [1.128, 2.68, 1.894], [3.517, 6.283, 7.807], [4.988, 9.574, 10.432], [4.702, 7.206, 11.051], [2.187, 7.388, 10.217], [2.245, 5.523, 4.858], [10.873, 8.079, 10.85], [3.373, 1.716, 3.668], [0.467, 7.181, 8.075], [9.103, 5.383, 10.126], [8.939, 3.264, 3.588], [0.517, 5.025, 10.504], [6.526, 3.001, 6.091], [6.478, 5.759, 6.769], [4.817, 4.043, 3.937]], "Si": [[6.222, 7.259, 3.548], [8.292, 5.583, 0.037]], "Y": [[7.164, 11.431, 1.82], [0.985, 9.423, 6.51], [4.457, 5.156, 0.231], [4.142, 8.116, 8.961], [4.413, 5.33, 5.813], [2.539, 7.662, 4.148], [1.71, 2.541, 6.856], [5.015, 9.846, 4.559], [9.652, 8.723, 4.556], [7.145, 1.774, 7.847], [7.089, 5.163, 8.814], [9.699, 0.984, 10.327], [4.347, 1.299, 1.728], [2.336, 3.687, 3.537], [3.829, 11.132, 7.328], [6.72, 7.934, 6.668], [9.474, 10.756, 7.237], [10.528, 3.871, 9.117], [6.716, 3.742, 2.739], [10.218, 2.894, 1.723]], "Zr": [[6.979, 2.661, 11.209], [6.651, 7.818, 11.157], [2.006, 5.647, 9.027], [1.641, 3.586, 0.046], [9.219, 6.116, 2.66], [6.377, 10.935, 10.058], [0.85, 8.972, 9.761], [5.03, 2.158, 4.96], [1.056, 0.286, 8.808], [1.112, 0.667, 0.877], [4.181, 2.205, 9.865]]}}, "structure_relaxed_by_dft": {"cubic_cell_side_angstrom": 11.456, "positions_angstrom": {"La": [[9.528, 0.868, 4.256], [0.677, 6.666, 0.924], [1.55, 0.156, 4.132], [0.116, 5.814, 5.985], [3.903, 9.145, 1.124], [9.746, 9.458, 1.049], [8.188, 4.571, 5.506], [9.593, 7.483, 8.761]], "N": [[7.213, 5.84, 3.431], [10.696, 10.56, 5.295], [5.982, 3.189, 9.33], [4.802, 7.289, 4.565], [5.787, 0.869, 11.325], [2.829, 9.729, 4.971], [8.474, 7.064, 0.756], [3.139, 4.186, 10.136], [0.576, 10.87, 10.746], [2.758, 1.397, 8.652], [11.157, 9.921, 8.342], [8.555, 1.422, 0.7], [5.446, 3.312, 0.948], [7.073, 7.58, 9.12]], "O": [[5.407, 0.537, 8.601], [7.13, 8.427, 4.399], [8.608, 2.688, 9.424], [5.141, 0.288, 5.694], [6.234, 1.59, 3.232], [2.238, 7.9, 2.028], [7.51, 9.795, 0.121], [0.804, 2.552, 4.83], [10.81, 5.048, 1.988], [2.447, 4.896, 1.407], [9.387, 5.149, 7.508], [2.813, 1.809, 0.08], [0.885, 4.353, 7.8], [8.822, 8.652, 6.758], [2.485, 9.67, 8.522], [8.134, 11.376, 9.011], [8.704, 10.392, 3.011], [11.276, 2.412, 11.107], [8.396, 4.268, 1.011], [10.354, 7.88, 2.542], [3.572, 3.137, 6.077], [9.655, 6.291, 4.666], [11.115, 1.662, 8.426], [5.11, 9.223, 7.212], [5.772, 7.77, 2.003], [11.145, 0.369, 2.246], [5.157, 10.621, 2.475], [6.694, 5.506, 11.012], [0.473, 7.838, 5.116], [1.614, 0.203, 6.658], [8.617, 1.1, 6.307], [2.54, 11.131, 1.791], [1.083, 2.628, 1.899], [3.511, 6.264, 7.79], [4.985, 9.547, 10.438], [4.714, 7.18, 11.0], [2.19, 7.376, 10.232], [2.212, 5.496, 4.856], [10.861, 8.09, 10.847], [3.354, 1.692, 3.644], [0.487, 7.172, 8.084], [9.088, 5.371, 10.092], [8.922, 3.285, 3.572], [0.516, 5.015, 10.486], [6.48, 3.014, 6.065], [6.455, 5.752, 6.761], [4.785, 4.04, 3.9]], "Si": [[6.207, 7.238, 3.542], [8.275, 5.572, 0.029]], "Y": [[7.153, 11.404, 1.839], [0.994, 9.403, 6.5], [4.429, 5.178, 0.304], [4.152, 8.094, 8.958], [4.402, 5.305, 5.798], [2.527, 7.627, 4.14], [1.678, 2.519, 6.835], [5.016, 9.817, 4.584], [9.619, 8.725, 4.543], [7.089, 1.745, 7.796], [7.076, 5.123, 8.792], [9.679, 0.971, 10.293], [4.341, 1.261, 1.713], [2.307, 3.668, 3.536], [3.819, 11.113, 7.325], [6.722, 7.919, 6.683], [9.464, 10.752, 7.217], [10.501, 3.86, 9.098], [6.686, 3.73, 2.717], [10.179, 2.9, 1.708]], "Zr": [[6.977, 2.65, 11.17], [6.663, 7.812, 11.154], [2.005, 5.641, 9.017], [1.626, 3.576, 0.06], [9.204, 6.12, 2.65], [6.37, 10.898, 10.039], [0.857, 8.958, 9.739], [5.01, 2.151, 4.928], [1.047, 0.29, 8.8], [1.108, 0.649, 0.861], [4.175, 2.218, 9.859]]}}, "run_times": ["melt and quench on the learned potential PET-MAD-S 1.6 (with VASP's single points, to correct its pressure), 6 runs (95 to 105 atoms): 6,004 to 8,937 s each on 4 vCPUs (AMD EPYC).", "r²SCAN+rVV10 relaxation in VASP, 6 runs (95 to 105 atoms): 528 to 2,067 s each on 16 vCPUs (AMD EPYC, Intel Xeon).", "r²SCAN response to a field in VASP, 4 runs (95 to 102 atoms): 2,080 to 4,826 s each on 16 vCPUs (AMD EPYC, Intel Xeon).", "r²SCAN+rVV10 force constants in VASP, 4 runs (95 to 102 atoms): 751 to 926 s each on 16 vCPUs (AMD EPYC).", "r²SCAN+rVV10 elastic constants in VASP, 5 runs (95 to 105 atoms): 896 to 1,718 s each on 16 vCPUs (AMD EPYC, Intel Xeon).", "HSE06 levels in VASP, 4 runs (95 to 102 atoms): 331 to 555 s each on 16 vCPUs (AMD EPYC, Intel Xeon).", "r²SCAN optical spectrum in VASP, 4 runs (95 to 102 atoms): 932 to 1,471 s each on 16 vCPUs (AMD EPYC, Intel Xeon).", "r²SCAN+rVV10 elastic constants in VASP, with no result: 2,060 s on 16 vCPUs (AMD EPYC)."]}